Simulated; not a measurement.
{"formula": "K2NaIBr6", "space_group": "P-1", "property": "band gap", "method": {"name": "HSE06, without phonons or spin–orbit coupling, but for the values that name the coupling", "program": "dft", "known_error": "In our tests on 150 semiconductors to which it gave 1 to 4 eV, HSE06 missed the measured gap by 0.3 eV on average, and was up to about 1 eV too narrow in ionic ones."}, "notes": ["HSE06's band edges were sought on its k-mesh, at points where the ground state's bands lie at or near their edges, and where its own levels pointed to a narrower gap. So a place that symmetry doesn't fix is usually taken from those bands, and is only rough.", "The change that spin–orbit coupling makes to the gap is from HSE06 made self-consistent with it.", "In our tests on 16 gaps under 4 eV, HSE06 with the coupling was 0.2 eV narrower than measured on average, and it can be 1 eV narrower in an ionic crystal.", "Coordinates of k are in the reciprocal axes of the conventional cell."], "caution": "The crystal's structure or ground state is in some doubt; see the notes after the results.", "structure": {"cell": {"a": 5.987, "b": 7.105, "c": 9.647, "alpha": 107.16, "beta": 123.92, "gamma": 81.73}, "sites": [["K", "2i", 0.2127, 0.7409, 0.4505], ["Na", "1a", 0, 0, 0], ["I", "1e", 0.5, 0.5, 0], ["Br", "2i", 0.1295, 0.2026, 0.3632], ["Br", "2i", 0.3146, 0.3909, 0.1693], ["Br", "2i", 0.5489, 0.8761, 0.1764]], "relaxed_in": "r²SCAN+rVV10", "starting_structure": "a calculated one from the Alexandria database"}, "values": {"band_gap_eV": 2.38, "gap_type": "indirect", "valence_top_at": "near k = (0.14, 0.28, −0.11)", "conduction_bottom_at": "zone-boundary point k = (0, 0, 0.5)", "least_direct_gap_eV": 2.47, "least_direct_gap_at": "near k = (0.19, 0.28, −0.11)", "band_gap_with_spin_orbit_eV": 2.25, "least_direct_gap_with_spin_orbit_eV": 2.34}, "ground_state": {"method": "r²SCAN+rVV10", "program": "dft", "energy_above_hull_meV_per_atom": 66, "band_gap_eV": 1.88, "band_gap_with_spin_orbit_eV": 1.77, "magnetic_order": "none"}, "notes_on_the_results": {"notes": ["The remaining notes are on the crystal's structure and ground state.", "The crystal's relaxation moved far from the starting structure."]}, "run_times": {"this_property": ["HSE06 single point with band energies, 2 runs (10 atoms): 11 s (12 k-points, bands at 5 k-points) and 24 s (36 k-points, bands at 8 k-points) on 16 vCPUs (Intel Xeon).", "HSE06+SOC single point with band energies (10 atoms, 12 k-points, bands at 5 k-points): 79 s on 16 vCPUs (Intel Xeon).", "Together these used 30 vCPU-minutes."]}}